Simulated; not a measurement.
{"formula": "Rb2TeI6", "space_group": "Fm-3m", "property": "the gap in a hybrid made for molecules, with unscreened exchange at long range", "method": {"name": "a long-range corrected hybrid, starting from the crystal as relaxed in r²SCAN+rVV10", "program": "dft", "settings": {"hybrid": "CAM-B3LYP"}, "run_in": "CAM-B3LYP", "as_run": ["The DFT code calculated the crystal as relaxed in r²SCAN+rVV10, with no atom moved, in CAM-B3LYP, which has 19% exact exchange at short range and 65% at long range, with parameters fitted to molecules."], "in_general": "CAM-B3LYP (Yanai et al., 2004) and LC-ωPBE (Vydrov and Scuseria, 2006) lack a crystal's screening. Spin–orbit coupling and zero-point motion are left out. Allowing for those, in our tests CAM-B3LYP's gaps were 1 to 3 eV too wide in semiconductors and main-group oxides, and LC-ωPBE's 4 to 5, reaching 5 and 7 with partly filled d shells. CAM-B3LYP was within about 1 eV in alkali halides and alkaline-earth fluorides. The DFT code gives the levels and the moments. Our own scripts find the band edges, taking levels between the k-mesh's points from a like hybrid of shorter range.", "caveats": ["Spin–orbit coupling, which is left out, may narrow this gap. In our tests on 207 iodides, pooled over methods from PBE and r²SCAN to hybrids and G₀W₀, it took 0.2 eV off the gap in the median, and up to 0.5."]}, "notes": ["The DFT code calculated the crystal as relaxed in r²SCAN+rVV10, with no atom moved, in CAM-B3LYP, which has 19% exact exchange at short range and 65% at long range, with parameters fitted to molecules."], "values": {"band_gap_by_CAM-B3LYP_in_eV": 3.8}, "structure": {"cell": {"a": 11.579}, "sites": [["Rb", "8c", 0.25, 0.25, 0.25], ["Te", "4a", 0, 0, 0], ["I", "24e", 0.2535, 0, 0]], "relaxed_in": "r²SCAN+rVV10", "starting_structure": "a calculated one from the Materials Cloud three-dimensional crystals database, as copied in the data set Massive Atomic Diversity"}, "notes_on_the_results": {"notes": ["Band gap (CAM-B3LYP): 3.80 eV, indirect, from X to L. The least direct gap is 4.26 eV, at L. Spin–orbit coupling, which is left out, may narrow this gap. In our tests on 207 iodides, pooled over methods from PBE and r²SCAN to hybrids and G₀W₀, it took 0.2 eV off the gap in the median, and up to 0.5. r²SCAN+rVV10's own gap is 1.39 eV, from Γ to L, and its least direct gap is 1.77 eV."]}, "run_times": {"this_calculation": ["CAM-B3LYP single point (9 atoms, 4×4×4 k-mesh): 46 s on 16 vCPUs (AMD EPYC)."]}}